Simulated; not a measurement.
{"formula": "Sc4Pt2Ag3", "space_group": "P-3m1", "property": "orbital make-up of the electronic states", "method": {"name": "r²SCAN, with Löwdin's projections of the states", "program": "our DFT code", "known_error": "In our tests on 61 crystals, our DFT code and VASP agreed within 0.05 eV on a centre and 1 point on a share nine times in ten, but another choice of orbitals often changes a share by 10 to 60% of itself, and typically moves a centre by 0.1 eV, or by 0.3 for an early metal's d and 0.7 for a metal's p."}, "notes": ["Our DFT code projects the states on free atoms' orbitals, made orthogonal by Löwdin's method, and our own script averages over energy, so counts and shares are approximate.", "A shell's centre is the mean energy of the middle 80% of its filled states, over all its element's atoms, and its marks are the means around their 10% and 90% points. Its count includes its share of the bonds, so a formally empty shell has one too.", "Energies are from the Fermi level, and states are counted down to −12 eV, or −17 for Sc 3d. A shell may have gaps between its marks, so its centre is a mean and needn't be a level. Weight in a distant band can pull a mark far out, and the centre too.", "Densities of states are of both spins, and are converged to about 5%, except beside narrow peaks and in dips. Those at the Fermi level are averaged over about 0.1 eV, so beside a steep edge they take in its tail.", "The rest of the states lies in shells that aren't named, such as most elements' outer s, or in no orbital, as between the atoms. Most metals' empty p shells aren't projected on, so their neighbours' counts and shares take in part of that weight.", "The d shell of Sc is wide enough to take in part of the neighbours' states, so its weight in the filled states and at the Fermi level can be too high.", "These states are calculated without spin–orbit coupling, which would split Pt 5d."], "values": {"filled_shells": {"Sc 3d": {"electrons_per_atom": 1.8, "centre_eV": -2.2, "lower_mark_eV": -5.3, "upper_mark_eV": -0.2}, "Pt 5d": {"electrons_per_atom": 9.0, "centre_eV": -3.63, "lower_mark_eV": -4.9, "upper_mark_eV": -2.7}, "Ag 4d": {"electrons_per_atom": 9.8, "centre_eV": -5.25, "lower_mark_eV": -6.0, "upper_mark_eV": -3.7}}, "states_at_the_fermi_level_per_eV_per_atom": 0.63, "mean_states_per_eV_per_atom_in_ranges_from_the_fermi_level": {"−1.5 to 0 eV": 0.47, "−0.3 to 0 eV": 0.69, "0 to 0.3 eV": 0.71, "0 to 1.5 eV": 0.9}, "shares_at_the_fermi_level_percent": {"Sc 3d": 60, "Pt 5d": 5, "Ag 4d": 2, "the rest": 33}, "states_at_the_fermi_level_per_eV_per_atom_of_its_element": {"Sc 3d": 0.85, "Pt 5d": 0.13, "Ag 4d": 0.046}}, "structure": {"cell": {"a": 4.636, "c": 9.117}, "sites": [["Sc", "2c", 0, 0, 0.3255], ["Sc", "2d", "1/3", "2/3", 0.1156], ["Pt", "2d", "1/3", "2/3", 0.815], ["Ag", "1a", 0, 0, 0], ["Ag", "2d", "1/3", "2/3", 0.4956]], "relaxed_in": "r²SCAN", "starting_structure": "a calculated one from the Alexandria database"}, "ground_state": {"method": "r²SCAN", "program": "our DFT code", "energy_above_hull_meV_per_atom": 74, "magnetic_order": "none"}, "notes_on_the_results": {"notes": ["Within 1.5 eV of the Fermi level the density of states, per eV and atom and averaged over about 0.1 eV, is highest (1.24) at +1.15 eV. Within 1.5 eV of the Fermi level it is lowest (0.31) at −0.85 eV."]}, "run_times": {"this_property": ["Our DFT code, r²SCAN single point with density of states (9 atoms, 324 k-points, 2,048-point k-mesh for the density of states): 13 s on 16 vCPUs (AMD EPYC)."]}}